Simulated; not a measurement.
{"formula": "Mg2Nb2MoO8", "space_group": "C2/c", "property": "relaxed structure and formation energy", "method": {"name": "r²SCAN+U (U = 2.7 eV on Mo)", "program": "our DFT code", "known_error": "On oxides and halides with a U in our tests, it missed measured formation enthalpies by 0.03 eV per atom and volumes by 1% on average. Its competing phases and elements may have used any of our builds. Put on one zero, their energies agreed within 0.13 meV per atom in nine of ten, but about one magnetic run in fifty ended in another state."}, "notes": ["The hull is built from a list of measured and predicted phases of these elements, in the same method. Most of those were relaxed by a learned potential and then loosely by DFT, which in a few left the potential's cell as it was.", "The energies of the metals with a U, and of O₂, F₂ and Cl₂, each have a shift that is fitted to measured formation enthalpies.", "A label such as O1 counts that element's sites, in the structure's order.", "The formation energy is relative to hcp Mg, bcc Nb, Mo's fitted energy and O₂'s fitted energy.", "Our list of phases has no other structure of this formula, so none was compared.", "In r²SCAN+U, our DFT code puts Mo₂O₃, of which our lists have no measured sample, 0.2 eV per Mo below a mixture of Mo and MoO₂, with the metal at its fitted energy. VASP, whose U acts on other orbitals, puts it 0.1 eV above. So the energy of a reaction in which trivalent Mo changes its valence is unsure by a few tenths of an eV per Mo, which can bear on the energy above the hull.", "The gap in r²SCAN+U may be too narrow, but a U on Mo or W can also open a gap in a crystal that is really a metal.", "r²SCAN+U can choose the wrong magnetic order, or give one to a crystal that really has none."], "caution": "Some of these results are doubtful; see the notes after them.", "structure": {"cell": {"a": 19.217, "b": 5.931, "c": 5.207, "beta": 91.16}, "sites": [["Mg", "8f", 0.2271, 0.1389, 0.2413], ["Nb", "8f", 0.1194, 0.3559, 0.7468], ["Mo", "4e", 0, 0.1373, 0.25], ["O", "8f", 0.0601, 0.1298, 0.5972], ["O", "8f", 0.0693, 0.3748, 0.0856], ["O", "8f", 0.187, 0.3975, 0.4412], ["O", "8f", 0.1922, 0.1497, 0.8779]], "relaxed_in": "r²SCAN+U (U = 2.7 eV on Mo)", "before_relaxation": {"source": "a calculated one from the Alexandria database", "space_group": "C2/c", "cell": {"a": 19.477, "b": 6.026, "c": 5.303, "beta": 90.44}, "sites": [["Mg", "8f", 0.2271, 0.1461, 0.2429], ["Nb", "8f", 0.119, 0.3406, 0.7486], ["Mo", "4e", 0, 0.152, 0.25], ["O", "8f", 0.0592, 0.1223, 0.5942], ["O", "8f", 0.0705, 0.3877, 0.0793], ["O", "8f", 0.186, 0.3985, 0.4513], ["O", "8f", 0.1934, 0.143, 0.8791]]}}, "values": {"formation_energy_eV_per_atom": -2.776, "energy_above_hull_meV_per_atom": 86, "band_gap_eV": 0.66, "gap_is_direct": false, "least_direct_gap_eV": 0.78, "density_g_per_cm3": 5.13, "volume_Å3_per_atom": 11.41, "magnetic_order": "ferrimagnetic", "kind_of_order_is_decided_in_this_method": true, "net_moment_μB_per_formula_unit": 1.0, "dimensions_of_bonding": 3, "is_polar": false, "nearest_neighbours_Å": {"Nb–O": 1.91, "Mg–O": 1.98, "Mo–O": 2.13}, "neighbours": {"Mg": "6 O at 1.98 to 2.40 Å [MgO₆ octahedron, uneven bonds, angles 74 to 110°]", "Nb": "6 O at 1.91 to 2.19 Å [NbO₆ octahedron, uneven bonds, angles 81 to 98°]", "Mo": "6 O at 2.13 Å [MoO₆ octahedron, angles 84 to 97°]", "O1": "1 Nb at 1.91 Å and 2 Mo at 2.13 Å", "O2": "2 Nb at 2.03 and 2.04 Å and 1 Mo at 2.13 Å", "O3": "3 Mg (1 at 2.02, 1 at 2.32 and 1 at 2.40 Å) and 2 Nb at 2.09 and 2.19 Å", "O4": "1 Nb at 1.97 Å and 3 Mg (1 at 1.98, 1 at 2.00 and 1 at 2.10 Å)"}, "shortest_distances_of_other_pairs_Å": {"Mg–Nb": 2.95, "Mg–Mg": 2.99, "Mo–Mo": 3.07, "Nb–Nb": 3.11, "Nb–Mo": 3.66}, "lowest_mixture_of_other_formulas": [{"formula": "MgNb2O6", "space_group": "Pbcn", "share_of_atoms": 0.462, "formation_energy_eV_per_atom": -3.091, "structure_is_from": "the Materials Project"}, {"formula": "Mg4Nb2O9", "space_group": "P-3c1", "share_of_atoms": 0.385, "formation_energy_eV_per_atom": -3.09, "structure_is_from": "the Materials Project"}, {"formula": "Mo2O3", "space_group": "R-3c", "share_of_atoms": 0.128, "formation_energy_eV_per_atom": -1.926, "structure_is_by_analogy": true}, {"formula": "Mo", "share_of_atoms": 0.026}], "energy_above_that_mixture_meV_per_atom": 86}, "notes_on_the_results": {"notes": ["DFT reaches this structure both by itself and after a learned potential has taken the relaxation's first steps. No distortion of lower symmetry was looked for, except any that an order of spins or orbitals brings, so the crystal may be unstable against one.", "Through its 6 O, Mg shares a face with 1 Nb, edges with 6 Mg, and corners with 6 Nb. Through its 6 O, Nb shares a face with 1 Mg, edges with 2 Nb, and corners with 6 Mg and 4 Mo. Through its 6 O, Mo shares edges with 2 Mo, and corners with 8 Nb.", "The lowest calculated mixture of competing phases rests on the fitted energy of Mo, with which that metal's compounds are usually off by 0.1 eV for each of its atoms, and seldom by over 0.3. Alloys and other metal-rich compounds of Mo are left out in r²SCAN+U, and one of them might lower the mixture.", "In its magnetic order, a distortion shifts atoms by up to 0.09 Å, which is averaged out in the structure that is given. Before that averaging, half of Mo has 6 O (2 at 2.08 and 4 at 2.14 Å) and half has 6 O (2 at 2.11, 2 at 2.12 and 2 at 2.18 Å).", "Occupations of the d shells' natural orbitals, out of 1 for each spin, with U = 2.7 eV on Mo: Mo, majority 0.97 × 2, 0.96, 0.31, 0.30 and minority 0.25, 0.24, 0.11, 0.10 × 2.", "The band gap runs from the top of the valence bands at the zone-boundary point k = (1, 0, 0) in the majority spin to the bottom of the conduction bands at Γ in the other. The least direct gap within one spin lies at the zone-boundary point k = (1, 0, 0). Here k is in the reciprocal axes of the conventional cell.", "A U works against bonds between atoms of Mo or W, and favours moments in their place. In our tests the U stretched the Mo–Mo pairs of four halides 0.6 to 0.7 Å beyond their measured lengths, which r²SCAN alone missed by 0.2 to 0.3. It stretched two other crystals' by 0.2, and left several as they were. In this crystal, atoms of Mo or W have moments, and their polyhedra share edges or faces. Not all such neighbours really bond. But if these do, their moments, their couplings and the gap may be false, and a form with shorter bonds may be more stable. An oxide may also seem much more stable than it is: of 36 with such moments, the U lowered the energy above the hull in 28, and by over 100 meV per atom in 11."]}, "run_times": {"relaxation_and_ground_state": ["The learned potential PET-MAD, first guess at the structure, which DFT may not use (26 atoms): 21 s on 4 vCPUs (AMD EPYC).", "Our DFT code, r²SCAN+U single point, 22 runs: from 8 s (26 atoms, 36 k-points, spin-polarised) to 49 s (52 atoms, 50 k-points, spin-polarised, light settings) on 16 vCPUs (AMD EPYC), summing to 8.2 min.", "Our DFT code, r²SCAN+U search for the lowest filling of the orbitals, 2 runs (26 atoms, 9 k-points, spin-polarised, light settings): 52 to 54 s each on 4 vCPUs (AMD EPYC).", "Our DFT code, r²SCAN+U relaxation, 7 runs (spin-polarised): from 23 s (26 atoms, 48 k-points, 7 steps) to 3.3 min (52 atoms, 80 k-points, 10 steps) on 16 vCPUs (AMD EPYC), summing to 11 min.", "Our DFT code, r²SCAN+U single point with band energies, 3 runs (26 atoms, 128 k-points, spin-polarised): from 42 s (bands at 26 k-points) to 71 s (bands at 139 k-points) on 16 vCPUs (AMD EPYC), summing to 2.7 min.", "Together these used 6.0 vCPU-hours."]}}